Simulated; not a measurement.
{"formula": "Li2Ti3O7", "space_group": "P2_1/m", "property": "electric field gradients and quadrupole couplings", "method": {"name": "r²SCAN", "program": "dft", "known_error": "In our tests on 74 crystals, 83 quadrupole couplings of various elements lay typically 10% from the measured ones, and within 25% four times in five, though small ones can be far off."}, "notes": ["The gradients are for atoms at rest. Vzz is the tensor's principal value of largest size. A coupling is the size of eQVzz/h, for the isotope's tabulated quadrupole moment Q (Stone, IAEA, INDC(NDS)-0833, 2021). A site's number counts its element's sites in the structure's order.", "The remaining notes are on the crystal's structure and ground state.", "In a wide-gap oxide of Ti, V, Nb, Ta, Mo or W, the gap in r²SCAN is typically 0 to 15% below the measured edge of absorption, by our tests."], "caution": "Some of these results are doubtful; see the notes after them.", "values": {"sites": {"Li1": {"Vzz_1e21_V_per_m2": -0.127, "asymmetry": 0.29, "isotope": "7Li", "quadrupole_coupling_size_MHz": 0.123, "highest_NQR_line_MHz": 0.062}, "Li2": {"Vzz_1e21_V_per_m2": -0.063, "asymmetry": 0.57, "isotope": "7Li", "quadrupole_coupling_size_MHz": 0.061, "highest_NQR_line_MHz": 0.032}, "Ti1": {"Vzz_1e21_V_per_m2": 1.49, "asymmetry": 0.58, "Vzz_axis": "at 87° to its shortest bond (to O)", "isotope": "49Ti", "quadrupole_coupling_size_MHz": 8.92, "highest_NQR_line_MHz": 1.84}, "Ti2": {"Vzz_1e21_V_per_m2": 3.83, "asymmetry": 0.8, "Vzz_axis": "at 69° to its shortest bond (to O)", "isotope": "49Ti", "quadrupole_coupling_size_MHz": 22.9, "highest_NQR_line_MHz": 4.57}, "Ti3": {"Vzz_1e21_V_per_m2": 1.61, "asymmetry": 0.05, "Vzz_axis": "at 78° to its shortest bond (to O)", "isotope": "49Ti", "quadrupole_coupling_size_MHz": 9.59, "highest_NQR_line_MHz": 2.06}, "O1": {"Vzz_1e21_V_per_m2": 1.52, "asymmetry": 0.48, "isotope": "17O", "quadrupole_coupling_size_MHz": 0.942, "highest_NQR_line_MHz": 0.271}, "O2": {"Vzz_1e21_V_per_m2": 1.35, "asymmetry": 0.78, "isotope": "17O", "quadrupole_coupling_size_MHz": 0.836, "highest_NQR_line_MHz": 0.229}, "O3": {"Vzz_1e21_V_per_m2": -0.85, "asymmetry": 0.35, "isotope": "17O", "quadrupole_coupling_size_MHz": 0.526, "highest_NQR_line_MHz": 0.154}, "O4": {"Vzz_1e21_V_per_m2": 1.31, "asymmetry": 0.21, "isotope": "17O", "quadrupole_coupling_size_MHz": 0.811, "highest_NQR_line_MHz": 0.241}, "O5": {"Vzz_1e21_V_per_m2": 1.54, "asymmetry": 0.6, "isotope": "17O", "quadrupole_coupling_size_MHz": 0.954, "highest_NQR_line_MHz": 0.269}, "O6": {"Vzz_1e21_V_per_m2": 2.03, "asymmetry": 0.73, "isotope": "17O", "quadrupole_coupling_size_MHz": 1.26, "highest_NQR_line_MHz": 0.348}, "O7": {"Vzz_1e21_V_per_m2": -3.05, "asymmetry": 0.62, "isotope": "17O", "quadrupole_coupling_size_MHz": 1.89, "highest_NQR_line_MHz": 0.532}}}, "structure": {"cell": {"a": 7.535, "b": 3.727, "c": 9.363, "beta": 97.35}, "sites": [["Li", "2e", 0.0741, 0.25, 0.0939], ["Li", "2e", 0.9004, 0.25, 0.6751], ["Ti", "2e", 0.2345, 0.25, 0.8416], ["Ti", "2e", 0.3348, 0.25, 0.5322], ["Ti", "2e", 0.4473, 0.25, 0.2211], ["O", "2e", 0.0093, 0.25, 0.8756], ["O", "2e", 0.1465, 0.25, 0.6291], ["O", "2e", 0.2432, 0.25, 0.3366], ["O", "2e", 0.3207, 0.25, 0.051], ["O", "2e", 0.4929, 0.25, 0.7425], ["O", "2e", 0.5944, 0.25, 0.4513], ["O", "2e", 0.6957, 0.25, 0.1641]], "relaxed_in": "r²SCAN", "starting_structure": "a calculated one from the Materials Project"}, "ground_state": {"method": "r²SCAN", "program": "dft", "energy_above_hull_meV_per_atom": 20, "magnetic_order": "none"}, "notes_on_the_results": {"notes": ["Where the asymmetry is near 1, Vzz's sign and axis say little.", "The remaining notes are on the crystal's structure and ground state.", "Learned potentials relaxed some other structures of this formula and put them higher, and DFT didn't calculate them, so one may still be lower."]}, "run_times": {"this_property": ["r²SCAN single point with electric field gradients (24 atoms, 140 k-points): 9 s on 16 vCPUs (AMD EPYC)."]}}